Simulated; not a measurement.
{"formula": "AgPd(IO3)3", "space_group": "P-1", "property": "relaxed structure and ground state", "method": {"name": "r²SCAN0", "program": "dft", "in_general": "The crystal is relaxed with density functional theory in a plane-wave PAW code, using r²SCAN0, a hybrid of r²SCAN with a quarter of exact exchange, with spin. DFT starts from a learned potential's guess (PET-MAD or PET-OMat) where that lies near the starting structure, and from the starting structure too where the guess goes far. A few collinear magnetic orders are tried wherever a moment survives, and the relaxation keeps the starting symmetry unless such an order lowers it. All this is at 0 K, for perfectly ordered crystals, without zero-point energy, spin–orbit coupling, a Hubbard U or long-range dispersion forces. Here r²SCAN relaxes each crystal first and searches its magnetic orders. r²SCAN0 then relaxes it again on a coarser k-mesh, and its energy is corrected to the usual mesh by the change that r²SCAN shows between the two. In HSE06, where we tested it, that leaves an error of about 2 meV per atom in an insulator, and up to 20 in a metal. Where both functionals give a crystal no moments and a gap of over 0.15 eV, and r²SCAN shows that the coarser mesh displaces its structure, that is corrected in the same way.", "caveats": ["Here k is in the reciprocal axes of the conventional cell. r²SCAN0 is meant for wide gaps. In our tests, those that it put under 5 eV were 0.8 eV too wide on average."]}, "values": {"volume_Å3_per_atom": 15.7, "density_g_per_cm3": 5.58, "formation_energy_eV_per_atom": -0.25, "band_gap_eV": 4.54, "least_direct_gap_eV": 4.57, "magnetic_order": "none"}, "structure": {"cell": {"a": 7.411, "b": 8.03, "c": 8.495, "alpha": 63.18, "beta": 77.09, "gamma": 82.76}, "sites": [["Ag", "2i", 0.3226, 0.1672, 0.1602], ["Pd", "1a", 0, 0, 0], ["Pd", "1b", 0, 0, 0.5], ["I", "2i", 0.2607, 0.6448, 0.7598], ["I", "2i", 0.2808, 0.2043, 0.5992], ["I", "2i", 0.3017, 0.7115, 0.216], ["O", "2i", 0.0805, 0.2154, 0.7647], ["O", "2i", 0.1127, 0.8577, 0.7189], ["O", "2i", 0.1461, 0.2211, 0.4366], ["O", "2i", 0.2281, 0.5621, -0.0048], ["O", "2i", 0.2684, 0.9292, 0.0172], ["O", "2i", 0.3228, 0.4438, 0.5082], ["O", "2i", 0.3241, 0.8274, 0.3479], ["O", "2i", 0.4575, 0.3267, 0.8581], ["O", "2i", 0.4759, 0.7624, 0.6822]], "relaxed_in": "r²SCAN0", "starting_structure": "a measured one from the Crystallography Open Database", "before_relaxation": {"space_group": "P-1", "cell": {"a": 7.315, "b": 7.991, "c": 8.575, "alpha": 63.75, "beta": 76.59, "gamma": 82.27}, "sites": [["Ag", "2i", 0.3167, 0.1786, 0.1575], ["Pd", "1a", 0, 0, 0], ["Pd", "1b", 0, 0, 0.5], ["I", "2i", 0.2465, 0.644, 0.768], ["I", "2i", 0.2798, 0.2091, 0.603], ["I", "2i", 0.3058, 0.7156, 0.2144], ["O", "2i", 0.0791, 0.2238, 0.7721], ["O", "2i", 0.0894, 0.8586, 0.731], ["O", "2i", 0.1405, 0.2263, 0.4422], ["O", "2i", 0.2136, 0.5601, 0.0035], ["O", "2i", 0.2738, 0.9311, 0.0134], ["O", "2i", 0.3214, 0.4513, 0.5092], ["O", "2i", 0.325, 0.8335, 0.3455], ["O", "2i", 0.4461, 0.3266, 0.8576], ["O", "2i", 0.4625, 0.7641, 0.6871]]}}, "measured": ["Measured at 173 K: a = 7.315 Å, b = 7.991 Å, c = 8.575 Å, α = 63.75°, β = 76.59° and γ = 82.27° (Sun et al., Inorganic Chemistry, 2010; COD 4316839). The relaxed volume is 0.6% larger. In the measured cell, the relaxed fractional coordinates put every atom within 0.18 Å of its measured place."], "notes_on_the_results": {"notes": ["Relaxed AgPd(IO₃)₃: space group P-1, 28 atoms in the primitive cell, 15.70 Å³ per atom, 5.58 g/cm³", "Neighbours: Ag has 6 O at 2.33 to 2.89 Å [2 more O at 3.16 to 3.24 Å]. Pd1 and Pd2 have 4 O at 1.99 to 2.02 Å [PdO₄ square]. I1 and I2 have 3 O at 1.76 to 1.85 Å [IO₃ trigonal pyramid]. I3 has 4 O (2 at 1.79, 1 at 1.84 and 1 at 2.47 Å) [IO₃ trigonal pyramid]. O1 and O2 have 1 I at 1.83 to 1.85 Å and 1 Pd at 1.99 to 2.00 Å (I–O–Pd 123 to 124°). O3 and O5 have 1 I at 1.83 to 1.84 Å, 1 Pd at 1.99 to 2.02 Å (I–O–Pd 114 to 117°) and 1 Ag at 2.61 to 2.79 Å. O4 has 1 I at 1.77 Å and 1 Ag at 2.89 Å (I–O–Ag 110°). O6 has 2 I at 1.76 and 2.47 Å (134° apart). O7, O8 and O9 have 1 I at 1.79 Å and 1 Ag at 2.33 to 2.48 Å (I–O–Ag 109 to 132°). The shortest Ag–Pd distance is 3.17 Å.", "The strongest bonds, judged by their lengths, form a three-dimensional network, which would be layers without the I–O bonds of 2.47 Å or more.", "Formation energy: −0.250 eV per atom, from fcc Ag (space group Fm-3m), fcc Pd (space group Fm-3m, ferromagnetic in the lowest state that our search found in r²SCAN0, unlike the real metal), solid I₂ (space group Cmce) and O₂ molecules.", "Magnetism: no moments.", "r²SCAN had relaxed the crystal to 15.76 Å³ per atom.", "Band gap (r²SCAN0): 4.54 eV, indirect, from the zone-boundary point k = (0, 0.5, 0) to the zone-boundary point k = (0.5, 0, 0). The least direct gap is 4.57 eV, at the zone-boundary point k = (0.5, 0, 0). On this structure r²SCAN's gap is 1.98 eV, from the zone-boundary point k = (0, 0.5, 0) to the zone-boundary point k = (0.5, 0, 0.5), and its least direct gap is 2.03 eV. Here k is in the reciprocal axes of the conventional cell. r²SCAN0 is meant for wide gaps. In our tests, those that it put under 5 eV were 0.8 eV too wide on average."]}, "run_times": {"this_calculation": ["The learned potential PET-MAD, first guess at the structure, which DFT may not use (28 atoms): 18 s on 4 vCPUs (Intel Xeon).", "r²SCAN single point, 3 runs (28 atoms): from 12 s (3×3×3 k-mesh, spin-polarised) to 52 s (100 k-points) on 16 vCPUs, summing to 80 s.", "r²SCAN single point (28 atoms, 12 k-points): 10 s on 4 vCPUs (AMD EPYC).", "r²SCAN relaxation (28 atoms, 3×3×3 k-mesh, 12 steps): 23 s on 16 vCPUs (AMD EPYC).", "r²SCAN0 relaxation (28 atoms, 12 k-points, 9 steps): 1.8 min on 16 vCPUs (AMD EPYC).", "r²SCAN single point with band energies, 3 runs (28 atoms, 3×3×3 k-mesh): from 12 s (bands at 15 k-points) to 53 s (bands at 118 k-points) on 16 vCPUs, summing to 1.8 min.", "r²SCAN0 single point with band energies (28 atoms, 3×3×3 k-mesh, bands at 3 k-points): 48 s on 32 vCPUs (AMD EPYC).", "Together these used 1.9 vCPU-hours."]}}